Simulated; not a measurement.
{"formula": "Ca2NiPtO6", "space_group": "C2/m", "property": "surface energy and band edges", "of": {"face": "(1 1 0)", "terminations": ["Ni, with O at 0.81 Å beneath it as cut", "O, with CaO at 0.26 Å, O at 0.52 Å and Pt at 1.36 Å beneath it as cut"]}, "method": {"name": "r²SCAN on a slab", "program": "dft"}, "notes": ["The cut breaks 15.9 Ca–O (2.36 to 2.72 Å) and 11.9 Ni–O (1.90 Å) bonds per nm², besides 4.0 Ca–O (3.07 Å) contacts, for the two new faces together.", "The slab's two sides differ, so its energy and stress are their means, and any pair of numbers is in the order of the terminations.", "The slab is bare and stoichiometric. A learned potential (PET-OMat) chose its cut and starting positions, from which r²SCAN relaxed it, with its middle held.", "The values leave out spin–orbit coupling."], "caution": "Some of these results are doubtful; see the notes after them.", "structure": {"cell": {"a": 9.354, "b": 5.302, "c": 5.466, "beta": 126.52}, "sites": [["Ca", "4i", 0.2514, 0, 0.7397], ["Ni", "2a", 0, 0, 0], ["Pt", "2d", 0, 0.5, 0.5], ["O", "4i", 0.2415, 0, 0.1416], ["O", "8j", 0.0598, 0.246, 0.301]], "relaxed_in": "r²SCAN", "starting_structure": "a calculated one from the Alexandria database", "slab": {"atoms": 50, "thickness_A": 21.7, "surface_cell": {"a": 5.38, "b": 5.32, "gamma": 118.6}}}, "values": {"mean_surface_energy_J_per_m2": null, "ionisation_energy_eV": null, "electron_affinity_eV": null}, "ground_state": {"method": "r²SCAN", "program": "dft", "energy_above_hull_meV_per_atom": 103, "magnetic_order": "none"}, "notes_on_the_results": {"notes": ["More than 3.5 Å below the face, neighbouring atoms move 0.5 Å against each other as the slab relaxes, so it may no longer be a piece of this crystal. So its figures are unreliable, and none is given as a value.", "In r²SCAN+U (U = 2.4 eV on Ni) the crystal is a metal. Here it's relaxed and cut without the U, which our slabs keep only for closed shells, or for magnets with a clear gap. The slab's d or f electrons may still have settled in other orbitals than the crystal's, which isn't checked directly.", "The remaining notes are on the crystal's structure and ground state.", "Another structure of this formula, one from Alexandria in space group P2_1/c, lies 35 meV per atom below the crystal.", "In r²SCAN, a gap as narrow as this crystal's is often half the real one, or less."], "on_the_method": {"known_error": "None applies, since it gives no value."}}, "run_times": {"this_property": ["The learned potential PET-OMat, first guess at the structure, which DFT may not use (10 atoms): 11 s on 4 vCPUs (AMD EPYC).", "The learned potential PET-OMat, screening and relaxations of candidate slabs, 3 runs (at most 128 atoms): from 3.9 min (1 face) to 8.2 min (12 faces) on 16 vCPUs, summing to 17 min.", "r²SCAN single point, 16 runs: from 15 s (60 atoms, 12 k-points, cell with vacuum) to 3.5 min (100 atoms, 66 k-points, cell with vacuum) on 16 vCPUs, summing to 24 min.", "r²SCAN single point (10 atoms, 288 k-points): 27 s on 4 vCPUs (Intel Xeon).", "r²SCAN relaxation in a fixed cell, 12 runs (cell with vacuum): from 26 s (30 atoms, 25 k-points, 7 steps) to 4.6 min (100 atoms, 28 k-points, 8 steps) on 16 vCPUs, summing to 22 min.", "r²SCAN single point with band energies, 2 runs (100 atoms, bands at 22 k-points, cell with vacuum): 9.2 min (60 k-points) and 14 min (66 k-points) on 16 vCPUs (Intel Xeon).", "r²SCAN single point with band energies, 2 runs (10 atoms, bands at 1 k-point): 11 s (5×5×5 k-mesh) and 14 s (192 k-points) on 4 vCPUs (Intel Xeon).", "HSE06 single point with band energies (10 atoms, 5×5×5 k-mesh, bands at 5 k-points): 25 s on 16 vCPUs (Intel Xeon).", "HSE06 single point, 3 runs: from 19 s (10 atoms, 5×5×5 k-mesh) to 9.5 min (60 atoms, 12 k-points, cell with vacuum) on 16 vCPUs, summing to 13 min.", "Together these used 27 vCPU-hours.", "These runs were for 4 cuts of its faces together."]}}